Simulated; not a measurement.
{"formula": "Na3PaSn2S6", "space_group": "C2/m", "property": "Mössbauer parameters", "of": {"nucleus": "119Sn"}, "method": {"name": "r²SCAN", "program": "dft", "known_error": "In our tests its isomer shifts missed 27 measured ones by 0.12 mm/s on average, and its splittings were typically a quarter off, and too large for tin(II)."}, "notes": ["The parameters are for atoms at rest. Velocities are for the γ ray of 23.87 keV. The splitting has the sign of eQVzz, for the excited level's tabulated quadrupole moment Q of −132 mb (Stone, IAEA, INDC(NDS)-0833, 2021).", "The isomer shift is against CaSnO₃ or SnO₂, from the density at the nucleus by a straight line that is fitted to the measured shifts of 27 sites. How well it ranks similar crystals hasn't been tested.", "Spin–orbit coupling is left out, which can move the gradients at and beside Pa and Sn. In our tests it moved some heavy elements' by next to nothing, and Bi's in Bi₂Se₃ by over half.", "Where the asymmetry is near 1, the signs and Vzz's axis say little.", "The remaining notes are on the crystal's structure and ground state.", "Few compounds of Pa have been made, so a missing competing phase is likelier than usual.", "The gap in r²SCAN is typically 20 to 30% too narrow, by our tests.", "With spin–orbit coupling a gap in r²SCAN is usually too narrow, so it needn't be nearer the real one than the gap without."], "structure": {"cell": {"a": 7.142, "b": 12.379, "c": 6.895, "beta": 110.37}, "sites": [["Na", "2a", 0, 0, 0], ["Na", "4g", 0, 0.3268, 0], ["Pa", "2d", 0, 0.5, 0.5], ["Sn", "4h", 0, 0.1651, 0.5], ["S", "4i", 0.2662, 0, 0.7273], ["S", "8j", 0.2324, 0.3452, 0.7313]], "relaxed_in": "r²SCAN", "starting_structure": "a calculated one from the Alexandria database"}, "values": {"sites": {"Sn": {"isomer_shift_mm_per_s": 3.98, "quadrupole_splitting_mm_per_s": -0.03, "Vzz_1e21_V_per_m2": 0.29, "asymmetry": 0.81, "Vzz_axis": "at 87° to its shortest bond (to S)"}}}, "ground_state": {"method": "r²SCAN", "program": "dft", "energy_above_hull_meV_per_atom": 19, "magnetic_order": "none"}, "notes_on_the_results": {"notes": ["By Löwdin's projections, Sn's valence shell holds 1.91 s and 1.58 p electrons, of which the p orbital along the axis of Vzz holds 0.53 electrons, and the two across it 0.52 each on average. These counts move charge from anions to cations, so they compare only between sites with like neighbours, and to about 0.03 electron. In our tests an imbalance of under 0.2 electron followed the gradient poorly. In a few test crystals an s electron was worth about +3.6 mm/s of shift, and a p electron −0.4."]}, "run_times": {"this_property": ["r²SCAN single point with electric field gradients (12 atoms, 135 k-points): 42 s on 4 vCPUs (Intel Xeon).", "r²SCAN single point (12 atoms, 135 k-points): 50 s on 4 vCPUs (Intel Xeon).", "Together these used 6.1 vCPU-minutes."]}}